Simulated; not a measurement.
{"formula": "BaMgPt2Ga2", "space_group": "P-3m1", "property": "optical response and colour of a metal", "method": {"name": "r²SCAN", "program": "dft", "known_error": "In our tests on 21 metals, its reflectance near 633 nm missed the measured one by 4 percentage points in the median, but by 19 to 28 in copper, TiN and AuAl₂, and in an earlier test by 38 in VN."}, "notes": ["The spectrum is that of independent particles, without local fields or spin–orbit coupling. The free electrons' damping isn't calculated, but taken as 0.1 eV. The transitions between bands are smeared by 0.1 eV, and their lifetimes, which would smooth peaks and dips, are left out.", "A reflectance is a flat surface's at normal incidence, and the colour is that of its mirror reflection in daylight. They and ε are means over polarisations. The film is free-standing and has that mean ε, and the sunlight is AM1.5G. The sphere is far smaller than the wavelength, and a value for a range is a mean over photon energy.", "The lowest plasmon is taken as the first energy at which ε₁ rises through zero with an ε₂ under 2, or under 5 if that zero is sharp. The strongest peak of energy loss can lie far higher. Over 8 eV ε₁ often grazes zero, so the plasmon can be many eV wide, and another zero could have counted. Its energy hasn't been tested against measurement."], "values": {"unscreened_plasma_energy_of_free_electrons_eV": 5.38, "least_unscreened_plasma_energy_over_polarisations_eV": 1.76, "polarisation_of_plasmon_and_onset": "across c", "lowest_plasmon_eV": 12.07, "interband_onset_eV": null, "reflectance_percent": {"450 nm": 41, "550 nm": 59, "633 nm": 60, "650 nm": 62}, "permittivity_at_633_nm": {"ε1": -2.5, "ε2": 11}, "interband_ε2": {"0.5 eV": 42, "0.75 eV": 20, "1 eV": 20, "1.25 eV": 15, "1.5 eV": 15, "2 eV": 11, "3 eV": 10, "5 eV": 5.8}, "plasmonic_quality_−ε1/ε2_at_633_nm": 0.23, "colour_CIELAB": {"L*": 81, "a*": -4, "b*": 15, "C*": 16}, "sunlight_absorbed_by_an_opaque_piece_percent": 38, "daylight_through_a_10_nm_film_percent": 39, "width_of_hyperbolic_range_eV": 0.89, "absorption_of_a_small_sphere_in_water_um2_per_um3": {"400 to 700 nm": 26, "700 to 1350 nm": 4.1}, "mean_interband_ε2_from_800_to_2500_nm": 20}, "structure": {"cell": {"a": 4.415, "c": 7.636}, "sites": [["Ba", "1a", 0, 0, 0], ["Mg", "1b", 0, 0, 0.5], ["Pt", "2d", "1/3", "2/3", 0.3274], ["Ga", "2d", "1/3", "2/3", 0.6775]], "relaxed_in": "r²SCAN", "starting_structure": "a calculated one from the Alexandria database"}, "ground_state": {"method": "r²SCAN", "program": "dft", "energy_above_hull_meV_per_atom": 0, "magnetic_order": "none"}, "notes_on_the_results": {"notes": ["The free electrons' plasma energy is 5.38 eV (6.5 across c and 1.8 along c). The plasmon is given for light polarised across c, where the crystal conducts best. That polarisation's ε₁ first rises through zero at 2.81 eV, but with an ε₂ of 5.7 that is too damped to count as a plasmon. The lowest zero that is sharp, or has little loss, is the plasmon at 12.07 eV.", "Up to 8 eV, the mean ε₂ of the transitions between bands has a local peak of 46 at 0.4 eV. For light polarised across c, the ε₂ of the transitions between bands is already over 1 at 0.3 eV, the lowest energy that is looked at, so no onset is given. A clear window, in which it stays under 1 just above the plasmon, is looked for only where the plasmon lies under 5 eV.", "At 633 nm, by axis, ε is −9.0 + 8.4i across c and 10 + 17i along c. Depending on the polarisation, it reflects 67% across c and 46% along c, a contrast of 22 points by the unrounded values.", "Between 0.5 and 5 eV, a small sphere of it in water absorbs with its most prominent peak at 2.56 eV, where its cross-section for each volume is 43 μm² per μm³ and ε is −3.0 + 4.6i for the polarisation that absorbs most. By 5 eV that cross-section has risen further, to 79. The sphere's plasmon needs ε₁ near −3.5 and a small ε₂.", "From 0.50 eV to 1.39 eV the crystal is hyperbolic: ε₁ is negative for one polarisation and positive for another, and in both larger in size than ε₂. The loss matters least at 0.68 eV, where ε is −89 + 40i across c and 18 + 12i along c. Its lower end is set by the positive ε₁, and just beyond it ε is 13 + 13i along c. Its upper end is set by the positive ε₁, and just beyond it ε is 21 + 21i along c."]}, "run_times": {"this_property": ["r²SCAN single point with independent-particle optics (6 atoms, 576 k-points, 53 empty bands): 28 min on 4 vCPUs (AMD EPYC)."]}}